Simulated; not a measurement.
{"formula": "CaBiO3", "space_group": "R3", "property": "Raman spectrum", "method": {"name": "harmonic modes at Γ, from force constants, Born charges and Raman tensors by perturbation theory in r²SCAN, with Placzek's formula for a powder's areas at 532 nm and 300 K, off resonance", "program": "The DFT code, with our own scripts for the modes, their symmetries and their areas", "known_error": "In our tests on 40 insulators, half of 110 measured Raman lines were met within 1.4%, and nine in ten within 7%; the line of largest area was the one that is measured strongest in 8 of 10 crystals (whose spectra we took from memory), and no efficiency was set against a measured one."}, "notes": ["Strongest means of largest area. Widths aren't calculated, and a narrow line may stand taller.", "Only a few kinds of bond are examined in naming a mode's motion, so it may also stretch others.", "The vibrations are calculated without spin–orbit coupling, which can shift them with such heavy atoms.", "The remaining notes are on the crystal's structure and ground state.", "The gap in r²SCAN is typically 20 to 30% too narrow, by our tests."], "caution": "Some of these results are doubtful; see the notes after them.", "values": {"lines_allowed_by_symmetry": 18, "strongest_line_cm-1": 591, "strongest_line_percent_of_area": 36, "strongest_line_efficiency_1e-9_per_cm_per_sr": 1000, "total_efficiency_1e-9_per_cm_per_sr": 2800, "lines": [{"frequency_cm-1": 96, "symmetry": "E", "area_percent_of_strongest": 19, "kinetic_energy_and_motion": "Bi 92%"}, {"frequency_cm-1": 142, "symmetry": "A", "area_percent_of_strongest": 25, "kinetic_energy_and_motion": "Ca 46%, Bi 43%"}, {"frequency_cm-1": 176, "symmetry": "A", "area_percent_of_strongest": 10, "kinetic_energy_and_motion": "Bi 57%, Ca 40%"}, {"frequency_cm-1": 214, "symmetry": "E", "area_percent_of_strongest": 5, "kinetic_energy_and_motion": "O 56%, Ca 40%"}, {"frequency_cm-1": 228, "symmetry": "E", "area_percent_of_strongest": 12, "kinetic_energy_and_motion": "Ca 51%, O 42%"}, {"frequency_cm-1": 236, "symmetry": "A", "area_percent_of_strongest": 2, "kinetic_energy_and_motion": "O 81%, Ca 16%; stretches Bi–O"}, {"frequency_cm-1": 251, "symmetry": "E", "area_percent_of_strongest": 8, "kinetic_energy_and_motion": "Ca 74%"}, {"frequency_cm-1": 256, "symmetry": "A", "area_percent_of_strongest": 20, "kinetic_energy_and_motion": "Ca 60%, O 30%"}, {"frequency_cm-1": 270, "symmetry": "A", "area_percent_of_strongest": 20, "kinetic_energy_and_motion": "O 72%, Ca 16%"}, {"frequency_cm-1": 277, "symmetry": "E", "area_percent_of_strongest": 33, "kinetic_energy_and_motion": "O 87%; stretches Bi–O"}, {"frequency_cm-1": 295, "symmetry": "A", "area_percent_of_strongest": 4, "kinetic_energy_and_motion": "O 92%"}, {"frequency_cm-1": 307, "symmetry": "E", "area_percent_of_strongest": 6, "kinetic_energy_and_motion": "O 90%; stretches Bi–O"}, {"frequency_cm-1": 394, "symmetry": "E", "area_percent_of_strongest": 5, "kinetic_energy_and_motion": "O 94%"}, {"frequency_cm-1": 436, "symmetry": "A", "area_percent_of_strongest": 3, "kinetic_energy_and_motion": "O 98%; stretches Bi–O"}, {"frequency_cm-1": 458, "symmetry": "E", "area_percent_of_strongest": 3, "kinetic_energy_and_motion": "O 98%; stretches Bi–O"}, {"frequency_cm-1": 516, "symmetry": "E", "area_percent_of_strongest": "<1", "kinetic_energy_and_motion": "O 95%; stretches Bi–O"}, {"frequency_cm-1": 525, "symmetry": "A", "area_percent_of_strongest": 1, "kinetic_energy_and_motion": "O 97%; stretches Bi–O"}, {"frequency_cm-1": 591, "symmetry": "A", "area_percent_of_strongest": 100, "kinetic_energy_and_motion": "O 100%; stretches Bi–O"}], "optical_modes_by_where_symmetry_allows_them": {"Raman and infrared": "9A + 9E"}, "mean_electronic_permittivity": 4.71}, "structure": {"cell": {"a": 5.881, "c": 14.836}, "sites": [["Ca", "3a", 0, 0, 0], ["Ca", "3a", 0, 0, 0.2218], ["Bi", "3a", 0, 0, 0.5028], ["Bi", "3a", 0, 0, 0.7159], ["O", "9b", 0.0677, 0.3403, 0.7813], ["O", "9b", 0.0711, 0.6801, 0.2821]], "relaxed_in": "r²SCAN", "starting_structure": "a calculated one from the Open Quantum Materials Database"}, "ground_state": {"method": "r²SCAN", "program": "dft", "energy_above_hull_meV_per_atom": 0, "magnetic_order": "none"}, "notes_on_the_results": {"notes": ["In the vibration at 591 cm⁻¹, with the largest move of an atom taken as 0.1 Å, the first-order changes of length include −0.04 to +0.10 Å for Bi–O (2.08 to 2.48 Å long, and changing most at 2.08) and −0.09 to 0.00 Å for Ca–O (2.30 to 2.45 Å long, and changing most at 2.38).", "For the three strongest lines, the sites with at least 15% of the kinetic energy are: O1 (65%) and O2 (34%) in the A line at 591 cm⁻¹; O1 (64%) and O2 (24%) in the E line at 277 cm⁻¹; Bi1 (43%), Ca2 (24%) and Ca1 (22%) in the A line at 142 cm⁻¹. An element's sites are numbered in the structure's order.", "With a least direct gap of only 2.42 eV in r²SCAN, the Raman strengths are rough, and in our test a gap of 1.2 eV gave ZnO the wrong strongest line. They grow fast as a gap narrows, so any error in the gap shows in them, and a laser of 2.33 eV that is near the real gap, or above it, gives other strengths, by resonance.", "Polar modes are given at their transverse frequencies, with only the Raman area that is scattered within about 15 cm⁻¹ of those. Their longitudinal and oblique waves scatter at other frequencies, up to 604 cm⁻¹, and are left out of the lines, the total and the shares.", "A separate calculation of its harmonic spectrum, by frozen waves, found no imaginary mode at its own wavevectors."]}, "run_times": {"this_property": ["r²SCAN DFPT Γ-point phonons, permittivity and Born charges with their ground state (10 atoms, 100 k-points, further k-points of its own for the field's response): 48 s on 16 vCPUs (AMD EPYC).", "r²SCAN DFPT Raman tensors and χ⁽²⁾ with their ground state (10 atoms, 4×4×4 k-mesh, further k-points of its own for the field's response): 69 s on 16 vCPUs (AMD EPYC).", "Together these used 31 vCPU-minutes."]}}